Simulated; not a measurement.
{"formula": "AgNO3", "space_group": "R3c", "property": "surface energy and band edges", "of": {"face": "(1 0 -1 7)", "terminations": ["half a plane of O, with N at 0.55 Å, AgO at 0.69 Å, 2 O at 1.01 Å and N at 1.58 Å beneath it as cut", "half a plane of O, with AgO at 0.29 Å, N at 0.44 Å, 2 O at 1.01 Å and AgO at 1.33 Å beneath it as cut"]}, "method": {"name": "r²SCAN on a slab", "program": "dft"}, "notes": ["The cut leaves half of one plane on each side, and a face that ends in a whole plane can have very different values.", "The cut breaks 11.5 Ag–O (2.41 to 2.55 Å) bonds per nm², for the two new faces together.", "The slab's two sides differ, so its energy and stress are their means, and any pair of numbers is in the order of the terminations.", "The slab is bare and stoichiometric. A learned potential (PET-OMat) chose its cut.", "The remaining notes are on the crystal's structure and ground state.", "r²SCAN puts Cu's and Ag's filled d levels too high, so such a compound's gap is typically 0.8 to 1.5 eV too narrow, and can close."], "caution": "Some of these results are doubtful; see the notes after them.", "structure": {"cell": {"a": 5.155, "c": 16.388}, "sites": [["Ag", "6a", 0, 0, 0], ["N", "6a", 0, 0, 0.2246], ["O", "18b", 0.1263, 0.3981, 0.3907]], "relaxed_in": "r²SCAN", "starting_structure": "a calculated one from the Materials Project", "slab": {"atoms": 90, "thickness_A": 18.7, "surface_cell": {"a": 5.16, "b": 12.04, "gamma": 102.4}}}, "values": {"mean_surface_energy_J_per_m2": null, "ionisation_energy_eV": null, "electron_affinity_eV": null}, "ground_state": {"method": "r²SCAN", "program": "dft", "energy_above_hull_meV_per_atom": 0, "magnetic_order": "none"}, "notes_on_the_results": {"notes": ["As cut, the slab has an electric field inside, from a polar cut or from charge that passes between its sides, and it wasn't relaxed. Another termination of this face needn't have one. Such a field tilts a slab's levels, and makes its energy depend on its thickness. So its figures are unreliable, and none is given as a value."], "on_the_method": {"known_error": "None applies, since it gives no value."}}, "run_times": {"this_property": ["The learned potential PET-OMat, first guess at the structure, which DFT may not use (10 atoms): 11 s on 4 vCPUs (Intel Xeon).", "The learned potential PET-OMat, screening and relaxations of candidate slabs, 6 runs (at most 128 atoms): from 95 s (1 face) to 11 min (13 faces) on 16 vCPUs, summing to 26 min.", "r²SCAN single point, 19 runs: from 14 s (50 atoms, 4 k-points, cell with vacuum) to 18 min (180 atoms, 30 k-points, cell with vacuum) on 16 vCPUs (AMD EPYC), summing to 56 min.", "r²SCAN single point, 7 runs: from 10 s (10 atoms, 96 k-points) to 32 s (20 atoms, 72 k-points) on 4 vCPUs (AMD EPYC), summing to 1.9 min.", "r²SCAN relaxation in a fixed cell, 2 runs (6 k-points, cell with vacuum): 54 s (50 atoms, 9 steps) and 77 s (70 atoms, 11 steps) on 16 vCPUs (AMD EPYC).", "r²SCAN single point with band energies (70 atoms, 12 k-points, bands at 20 k-points, cell with vacuum): 82 s on 16 vCPUs (AMD EPYC).", "r²SCAN single point with band energies, 2 runs (10 atoms, bands at 1 k-point): 6 s (108 k-points) and 6 s (4×4×4 k-mesh) on 4 vCPUs (AMD EPYC).", "HSE06 single point with band energies (10 atoms, 108 k-points, bands at 1 k-point): 25 s on 16 vCPUs (AMD EPYC).", "HSE06 single point (50 atoms, 4 k-points, cell with vacuum): 17 min on 16 vCPUs (AMD EPYC).", "Together these used 28 vCPU-hours.", "These runs were for 8 cuts of its faces together."]}}